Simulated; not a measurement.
{"formula": "CaIrZnGe2", "space_group": "I-4m2", "property": "relaxed structure and formation energy", "method": {"name": "r²SCAN", "program": "dft", "known_error": "On alloys and other crystals with few anions or none in our tests, it missed measured formation enthalpies by 0.05 eV per atom and volumes by 1.5% on average. Its competing phases and elements may have used any of our builds. Put on one zero, their energies agreed within 0.13 meV per atom in nine of ten, but about one magnetic run in fifty ended in another state."}, "notes": ["A learned potential took the relaxation's first steps, and DFT finished it. No distortion of lower symmetry was looked for, except any that an order of spins or orbitals brings, so the crystal may be unstable against one.", "The values with spin–orbit coupling rest on a further run, with no atom moved. All the others leave it out.", "The hull is built from a list of measured and predicted phases of these elements, in the same method. Most of those were relaxed by a learned potential and then loosely by DFT, which in a few left the potential's cell as it was.", "In our tests the cohesive energies of 22 transition metals missed by 0.4 eV per atom on average, and a compound carries its elements' errors in proportion.", "The states at the Fermi level are averaged over about 0.1 eV.", "The formation energy is relative to fcc Ca, fcc Ir, hcp Zn and diamond Ge.", "Our list of phases has no other structure of this formula, so none was compared."], "structure": {"cell": {"a": 4.11, "c": 10.756}, "sites": [["Ca", "2a", 0, 0, 0], ["Ir", "2c", 0, 0.5, 0.25], ["Zn", "2d", 0, 0.5, 0.75], ["Ge", "4e", 0, 0, 0.3816]], "relaxed_in": "r²SCAN", "before_relaxation": {"source": "a calculated one from the Alexandria database", "space_group": "I-4m2", "cell": {"a": 4.151, "c": 10.854}, "sites": [["Ca", "2a", 0, 0, 0], ["Ir", "2c", 0, 0.5, 0.25], ["Zn", "2d", 0, 0.5, 0.75], ["Ge", "4e", 0, 0, 0.3816]]}}, "values": {"formation_energy_eV_per_atom": -0.475, "energy_above_hull_meV_per_atom": 90, "cohesive_energy_eV_per_atom": 4.16, "band_gap_eV": 0.0, "states_at_fermi_level_per_eV_per_atom": 0.49, "unenhanced_sommerfeld_coefficient_mJ_per_K2_per_mol_of_atoms": 1.15, "density_g_per_cm3": 8.1, "volume_Å3_per_atom": 18.17, "magnetic_order": "none", "formation_energy_with_spin_orbit_eV_per_atom": -0.47, "band_gap_with_spin_orbit_eV": 0.0, "states_at_fermi_level_with_spin_orbit_per_eV_per_atom": 0.49, "dimensions_of_bonding": 3, "is_polar": false, "nearest_neighbours_Å": {"Ir–Ge": 2.5, "Zn–Ge": 2.5, "Ca–Ge": 3.17}, "neighbours": {"Ca": "8 Ge at 3.17 Å, 4 Ir at 3.38 Å and 4 Zn at 3.38 Å", "Ir": "4 Ge at 2.50 Å, 4 Zn at 2.91 Å and 4 Ca at 3.38 Å", "Zn": "4 Ge at 2.50 Å, 4 Ir at 2.91 Å and 4 Ca at 3.38 Å", "Ge": "2 Ir at 2.50 Å, 2 Zn at 2.50 Å, 1 Ge at 2.55 Å and 4 Ca at 3.17 Å"}, "lowest_mixture_of_other_formulas": [{"formula": "CaZnGe", "space_group": "P6_3/mmc", "share_of_atoms": 0.358, "formation_energy_eV_per_atom": -0.624, "structure_is_from": "the Materials Project"}, {"formula": "CaIr2Ge2", "space_group": "I4/mmm", "share_of_atoms": 0.284, "formation_energy_eV_per_atom": -0.736, "structure_is_from": "the Materials Project"}, {"formula": "CaIr3Ge7", "space_group": "R-3c", "share_of_atoms": 0.262, "formation_energy_eV_per_atom": -0.423, "structure_is_by_analogy": true}, {"formula": "Ir2Zn11", "space_group": "I-43m", "share_of_atoms": 0.095, "formation_energy_eV_per_atom": -0.225, "structure_is_from": "the Materials Project"}], "energy_above_that_mixture_meV_per_atom": 90}, "notes_on_the_results": {"notes": ["No lower state came from starting with parallel or opposed spins."]}, "run_times": {"relaxation_and_ground_state": ["The learned potential PET-MAD, first guess at the structure, which DFT may not use (5 atoms): 10 s on 4 vCPUs (Intel Xeon).", "r²SCAN single point, 10 runs: from 8 s (5 atoms, 400 k-points, light settings) to 31 s (10 atoms, 200 k-points, spin-polarised, light settings) on 4 vCPUs (Intel Xeon), summing to 2.8 min.", "r²SCAN single point (10 atoms, 288 k-points, spin-polarised, light settings): 8 s on 16 vCPUs (AMD EPYC).", "r²SCAN relaxation (5 atoms, 400 k-points, 4 steps): 15 s on 4 vCPUs (Intel Xeon).", "r²SCAN single point with band energies (5 atoms, 512 k-points, bands at 210 k-points): 43 s on 4 vCPUs (Intel Xeon).", "r²SCAN single point with density of states (5 atoms, 243 k-points, 1,944-point k-mesh for the density of states): 57 s on 4 vCPUs (Intel Xeon).", "r²SCAN+SOC single point with density of states (5 atoms, 243 k-points, 1,944-point k-mesh for the density of states): 19 s on 16 vCPUs (Intel Xeon).", "Together these used 27 vCPU-minutes."]}}